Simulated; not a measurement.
{"formula": "SrSnSi3O9", "space_group": "P-6c2", "property": "point defect", "of": {"defect": "Sn vacancy"}, "method": {"name": "r²SCAN supercell at one k-point, searched from several starting structures in PBEsol, corrected for its size, and set against HSE06's band edges", "program": "VASP 6.6.1, with our DFT code for the band edges and the permittivity, and pydefect 0.10.1 for the correction"}, "notes": ["Charges from +2 to −4 were calculated, in a supercell of 84 atoms whose images lie 9.9 Å apart. There, at one mean-value k-point, away from Γ, VASP relaxed 53 defect structures with PBEsol, and then, with r²SCAN, the best at each charge that the defect held. A relaxation stops, often at its first step in the second functional, once it is predicted to gain under 4 meV more in the first or 8 meV in the second, and that gain is counted. One that runs out of steps may have up to 50 meV left. The size correction (after Kumagai and Oba) uses a static permittivity of 7.2 to 7.6 by axis.", "Only the nearest neighbours are listed, so longer bonds may be left out.", "The remaining notes are on the crystal's structure and ground state.", "The gap in r²SCAN is typically 20 to 30% too narrow, by our tests."], "caution": "Some of these results are doubtful; see the notes after them.", "values": {"stable_charges": null, "transition_levels": null, "formation_energy_with_fermi_level_at_valence_band_top_eV": null, "formation_energy_with_fermi_level_in_mid_gap_eV": null}, "structure": {"cell": {"a": 6.614, "c": 9.902}, "sites": [["Sr", "2a", 0, 0, 0], ["Sn", "2c", "1/3", "2/3", 0], ["Si", "6k", 0.4379, 0.0497, 0.25], ["O", "6k", 0.4157, 0.2852, 0.25], ["O", "12l", 0.0873, 0.3969, 0.1135]], "relaxed_in": "r²SCAN", "starting_structure": "a guess, made by putting other elements into another crystal's structure, and relaxing or resizing it with learned potentials"}, "ground_state": {"method": "r²SCAN", "program": "our DFT code", "energy_above_hull_meV_per_atom": 0, "magnetic_order": "none"}, "notes_on_the_results": {"notes": ["The band edges are HSE06's, by our DFT code, 5.7 eV apart. Aligned by the mean electrostatic potential, HSE06's valence-band top lies 0.86 eV below r²SCAN's, and its conduction-band bottom 0.28 eV above r²SCAN's, whose gap is 4.59 eV with the supercell's settings. These values leave out spin–orbit coupling, which hardly changes the ground state's gap. Unless it is said below, a deep level stays put while those edges move, so its depth changes by that edge's shift.", "The defect's levels aren't settled, since at a charge of +2 and +1 the whole cell rearranged. Started from the same rearrangement, the perfect supercell gains nothing that matters in PBEsol, so the rearrangement is the defect's own, and reaches too far for this cell.", "The study goes on without counting those runs of the defect, so none of the numbers below is settled. As the Fermi level rises through the gap, the defect's charge goes from 0 to −2, then −3, then −4. (0/−2) isn't settled: at a charge of −1, its hole might trap itself in so polar a crystal, and no distortion that would trap it was calculated. Whatever that state's energy, the charges 0 and −2 cross 2.60 eV above the valence-band top and 3.13 eV below the conduction-band bottom. The charge of 0 may not be stable at all, since the state at a charge of −1 may lie lower. (−2/−3) isn't settled: it comes out 2.82 eV above the valence-band top and 2.91 eV below the conduction-band bottom, but would move towards the trapped hole's level by as much as that one is too deep. The crossing (−2/−4) doesn't depend on that, and lies 3.65 eV above the valence-band top. (−3/−4) lies 4.49 eV above the valence-band top and 1.24 eV below the conduction-band bottom: its hole traps itself on a single O (one with 1 Si and 1 Sr neighbours). That comes from the closed shell's own orbital, counted from the band edge, which avoids the self-interaction that spreads such a carrier. This level moves with that edge, so HSE06's shift is no part of its depth.", "At a charge of −4, its 6 nearest O (at first 2.05 Å away) move about 0.4 Å outwards. At a charge of −2, one O atom nearby moves 1.0 Å, and then has 1 O at 1.50 Å and 1 Si at 1.77 Å, while 7 other O atoms move 0.5 to 1.0 Å. At a charge of 0, one O atom nearby moves 2.0 Å, into the empty site, and then has 2 O at 1.48 Å, while one other O atom moves 1.3 Å. At a charge of −3 the defect has the trapped hole. 85% of its orbital is on one O, with 6% on another O nearby. The first O's bond to Si, of 1.55 Å, lengthens by 0.09 Å, and its bond to Sr, of 2.29 Å, lengthens by 0.41 Å. The angle between those two bonds closes from 137° to 113°.", "Formation energy, not settled: 8.97 eV with the Fermi level in mid-gap (9.54 eV at the valence-band top and −0.87 eV at the conduction-band bottom), under the conditions of growth that favour the defect most, with a chemical potential, counted from the element at 0 K, of −3.53 eV for Sn, in equilibrium with O₂ gas at 1000 K and 1 bar, solid SiO₂ from the Materials Project and solid SrSiO₃ from the Materials Project. Under the conditions that favour it least, it costs 3.53 eV more. Where the energy is below zero, the defect would form until it had moved the Fermi level.", "At a charge of −3 the defect can capture an electron from the conduction-band bottom, which frees 1.24 eV. Its luminescence isn't settled, since its levels aren't, so these numbers are only for information. The atoms then move, by 6.7 amu^½ Å in mass-weighted distance, and give 1.21 eV to phonons, so the emission peaks at 0.03 eV. Of that relaxation, 0.26 eV is the correction for the cell's size, mostly for the ions' polarisation beyond it. The motion and its forces are only those within the cell. By the forces that set off that motion, the phonons' mean energy is 84 meV, and so the Huang–Rhys factor is 14. That makes the band 0.75 eV wide at half its height in the cold, and 0.78 eV at 300 K. The two states' parabolas cross 0.00 eV up, which is the classical barrier to capture without light. Any error in HSE06's gap passes into these energies.", "At a charge of +2, +1, 0, −1 and −2 at least one starting structure didn't settle, or rearranged the whole cell, and is left out. At a charge of −2 or above, the vacancy's holes can bond the anions around it in many ways. So further starting structures brought those anions together, or moved one towards the empty site. The most promising new structures, if any, were also relaxed in r²SCAN, and count where it finds them clearly lower. A still lower one isn't ruled out. At a charge of +1, r²SCAN's own state would be stable. It is left out, since this method can't put a further hole's energy on the same footing as the trapped first one's, so the defect may well turn positive.", "These further numbers aren't settled. States at a charge of +2 and −1 aren't counted, since this method can't put a further, loosely held hole on the same footing as the trapped first one. States at a charge of +2 and +1 aren't counted, since the whole cell rearranged. If they are counted, then by r²SCAN's own states, at +2, +1, 0, −1, −2, −3 and −4, without the trapped one, (+2/+1) lies 0.20 eV above the valence-band top, (+1/0) lies 1.53 eV above the valence-band top, the metastable (−1/−2) lies 2.46 eV above the valence-band top and the uncounted state at a charge of +2 misses being stable by 0.03 eV."], "on_the_method": {"known_error": "This sort of defect wasn't checked systematically, but donors' levels deeper than 0.1 eV were 0.4 eV from measured ones on average, and anion vacancies' 0.6 eV; formation energies were 0.5 eV off for Schottky and Frenkel pairs, nearly all in halides, and a like calculation of neutral oxygen vacancies was 0.8 eV off."}}, "run_times": {"this_property": ["Our DFT code, r²SCAN single point (28 atoms, 48 k-points): 28 s on 4 vCPUs (Intel Xeon).", "Our DFT code, HSE06 single point with band energies (28 atoms, 18 k-points, bands at 1 k-point): 35 s on 16 vCPUs (AMD EPYC).", "Our DFT code, r²SCAN single point with band energies (28 atoms, 75 k-points, bands at 4 k-points): 21 s on 4 vCPUs (Intel Xeon).", "Our DFT code, r²SCAN DFPT Γ-point phonons, permittivity and Born charges with their ground state (28 atoms, 48 k-points, further k-points of its own for the field's response): 81 s on 16 vCPUs (AMD EPYC).", "pydefect, finite-size charge corrections, 57 runs: 2 to 4 s each on 4 vCPUs, summing to 2.6 min.", "Its runs, timed or not, include those on the perfect crystal, and any on an element, but not those behind its hull of competing phases."]}}